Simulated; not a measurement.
{"formula": "LaRuIrP2", "space_group": "I-4m2", "property": "relaxed structure and formation energy", "method": {"name": "r²SCAN", "program": "dft", "known_error": "On compounds other than oxides and halides in our tests, it missed measured formation enthalpies by 0.06 eV per atom and volumes by 1.6% on average. Its competing phases and elements may have used any of our builds. Put on one zero, their energies agreed within 0.13 meV per atom in nine of ten, but about one magnetic run in fifty ended in another state."}, "notes": ["A learned potential took the relaxation's first steps, and DFT finished it. No distortion of lower symmetry was looked for, except any that an order of spins or orbitals brings, so the crystal may be unstable against one.", "The values with spin–orbit coupling rest on a further run, with no atom moved. All the others leave it out.", "The hull is built from a list of measured and predicted phases of these elements, in the same method. Most of those were relaxed by a learned potential and then loosely by DFT, which in a few left the potential's cell as it was.", "In our tests the cohesive energies of 22 transition metals missed by 0.4 eV per atom on average, and a compound carries its elements' errors in proportion.", "The states at the Fermi level are averaged over about 0.1 eV.", "Our list of phases has no other structure of this formula, so none was compared."], "structure": {"cell": {"a": 3.97, "c": 11.445}, "sites": [["La", "2a", 0, 0, 0], ["Ru", "2c", 0, 0.5, 0.25], ["Ir", "2d", 0, 0.5, 0.75], ["P", "4e", 0, 0, 0.3573]], "relaxed_in": "r²SCAN", "before_relaxation": {"source": "a calculated one from the Alexandria database", "space_group": "I-4m2", "cell": {"a": 3.997, "c": 11.342}, "sites": [["La", "2a", 0, 0, 0], ["Ru", "2c", 0, 0.5, 0.25], ["Ir", "2d", 0, 0.5, 0.75], ["P", "4e", 0, 0, 0.3597]]}}, "values": {"formation_energy_eV_per_atom": -1.13, "energy_above_hull_meV_per_atom": 27, "cohesive_energy_eV_per_atom": 5.95, "band_gap_eV": 0.0, "states_at_fermi_level_per_eV_per_atom": 0.34, "unenhanced_sommerfeld_coefficient_mJ_per_K2_per_mol_of_atoms": 0.8, "density_g_per_cm3": 9.1, "volume_Å3_per_atom": 18.03, "magnetic_order": "none", "formation_energy_with_spin_orbit_eV_per_atom": -1.121, "band_gap_with_spin_orbit_eV": 0.0, "states_at_fermi_level_with_spin_orbit_per_eV_per_atom": 0.34, "dimensions_of_bonding": 3, "is_polar": false, "nearest_neighbours_Å": {"Ir–P": 2.33, "Ru–P": 2.33, "La–P": 3.25}, "neighbours": {"La": "8 P at 3.25 Å, 4 Ru at 3.48 Å, 4 Ir at 3.48 Å and 4 La at 3.97 Å [LaP₈ cube]", "Ru": "4 P at 2.33 Å, 4 Ir at 2.81 Å and 4 La at 3.48 Å [RuP₄ tetrahedron, angles 106 to 116°]", "Ir": "4 P at 2.33 Å, 4 Ru at 2.81 Å and 4 La at 3.48 Å [IrP₄ tetrahedron, angles 106 to 116°]", "P": "2 Ru at 2.33 Å, 2 Ir at 2.33 Å and 4 La at 3.25 Å"}, "shortest_distances_of_other_pairs_Å": {"Ru–Ru": 3.97, "Ir–Ir": 3.97}, "lowest_mixture_of_other_formulas": [{"formula": "La2RuIr3P4", "space_group": "P-4m2", "share_of_atoms": 0.667, "formation_energy_eV_per_atom": -1.158, "structure_is_from": "Alexandria"}, {"formula": "LaRu2P2", "space_group": "I4/mmm", "share_of_atoms": 0.333, "formation_energy_eV_per_atom": -1.155, "structure_is_from": "the Materials Project"}], "energy_above_that_mixture_meV_per_atom": 27}, "notes_on_the_results": {"notes": ["Through its 8 P, La shares faces with 4 La, edges with 4 La, 4 Ru and 4 Ir, and corners with 8 Ru and 8 Ir. Through its 4 P, Ru shares edges with 4 La and 4 Ir, and corners with 8 La and 4 Ru (Ru–P–Ru 116°). Through its 4 P, Ir shares edges with 4 La and 4 Ru, and corners with 8 La and 4 Ir (Ir–P–Ir 116°).", "The formation energy is relative to double hcp La, hcp Ru, fcc Ir and black P (measured enthalpies usually start from red P or else from white P, which lies higher).", "No lower state came from starting with parallel or opposed spins."]}, "run_times": {"relaxation_and_ground_state": ["The learned potential PET-MAD, first guess at the structure, which DFT may not use (5 atoms): 15 s on 4 vCPUs (AMD EPYC).", "r²SCAN single point, 10 runs: from 7 s (5 atoms, 400 k-points, light settings) to 37 s (10 atoms, 200 k-points, spin-polarised, light settings) on 4 vCPUs (Intel Xeon), summing to 2.8 min.", "r²SCAN single point (10 atoms, 288 k-points, spin-polarised, light settings): 28 s on 16 vCPUs (Intel Xeon).", "r²SCAN relaxation (5 atoms, 400 k-points, 6 steps): 18 s on 4 vCPUs (Intel Xeon).", "r²SCAN single point with band energies (5 atoms, 512 k-points, bands at 210 k-points): 18 s on 4 vCPUs (Intel Xeon).", "r²SCAN single point with density of states (5 atoms, 243 k-points, 1,944-point k-mesh for the density of states): 17 s on 4 vCPUs (Intel Xeon).", "r²SCAN+SOC single point with density of states (5 atoms, 243 k-points, 1,944-point k-mesh for the density of states): 12 s on 16 vCPUs (Intel Xeon).", "Together these used 26 vCPU-minutes."]}}